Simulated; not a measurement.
{"formula": "ScBr2Cl", "space_group": "C2/m", "property": "band gap under pressure", "method": {"name": "r²SCAN+rVV10, from cells of slightly less and more volume with the shape and atoms relaxed, at 0 K", "program": "dft", "known_error": "In our tests of r²SCAN on nine mostly stiff crystals without moments, the gap's dE/d ln V was on average 1.0 eV from the measured one and its dE/dP 7 meV per GPa, though a soft crystal's error per GPa can be many times that."}, "notes": ["Its molecules, chains or layers are only weakly bound to one another, so the modulus, and any slope per GPa, is rough.", "The remaining notes are on the crystal's structure and ground state.", "The gap of a halide in r²SCAN+rVV10 is typically 25 to 35% too narrow, by our tests."], "values": {"gap_slope_with_pressure_meV_per_GPa": -225, "gap_slope_with_log_volume_eV": 3.14, "least_direct_gap_slope_with_log_volume_eV": 3.14, "hydrostatic_bulk_modulus_GPa": 14.0}, "structure": {"cell": {"a": 6.648, "b": 11.205, "c": 6.599, "beta": 109.04}, "sites": [["Sc", "4g", 0, 0.1641, 0], ["Br", "8j", 0.2464, 0.1732, 0.7567], ["Cl", "4i", 0.2103, 0, 0.2276]], "relaxed_in": "r²SCAN+rVV10", "starting_structure": "a calculated one, made by putting other elements into a structure from the Materials Project or the Crystallography Open Database and relaxing it with the learned potential PET-OMat"}, "ground_state": {"method": "r²SCAN+rVV10", "program": "dft", "energy_above_hull_meV_per_atom": 6, "band_gap_eV": 3.2, "magnetic_order": "none"}, "notes_on_the_results": {"notes": ["With 2% less and more volume (steps of 0.02 in ln V), and the shape and atoms relaxed, the pressure changes by +0.30 and −0.26 GPa, which is a bulk modulus of 14.0 GPa. Each 1% of volume changes a by 0.24%, b by 0.18% and c by 0.52%, and the angles too.", "The r²SCAN+rVV10 gap changes by −65 meV when squeezed and by +61 meV when stretched, so dE/d ln V is 3.14 eV and dE/dP is −224.8 meV per GPa.", "The gap stays direct, so the least direct gap has nearly the same slope."]}, "run_times": {"this_property": ["r²SCAN+rVV10 relaxation in a fixed cell, 9 runs (8 atoms, 192 k-points): from 4 s (1 step) to 18 s (4 steps) on 16 vCPUs, summing to 1.7 min.", "r²SCAN+rVV10 single point with band energies, 3 runs (8 atoms, 36 k-points, bands at 56 k-points): 12 to 16 s each on 4 vCPUs (Intel Xeon), summing to 43 s.", "Together these used 31 vCPU-minutes."]}}